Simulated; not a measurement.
{"film": "amorphous In–Ga–Zn oxide (In:Ga:Zn = 4:1:1)", "defect": "an oxygen vacancy", "method": "Plane-wave PAW DFT in VASP 6.6.1, with the potentials In_d, Ga_d_GW, Zn, O and H, at 450 eV, in a periodic amorphous cell of about 72 metal atoms, made self-consistent at the one k-point (¼, ¼, ¼). Each run begins with a rough one in PBEsol, which in a charged cell gives a BRMIX warning, as it starts from neutral atoms. Every run is a single point at a structure that r²SCAN relaxed in our DFT code, in a cell that a learned potential had quenched. A defect's structure is a minimum from a search about one site. It needn't be the lowest there, nor its charge the stable one. The cell has one defect for about 100 O, and a uniform background cancels any charge. Its O are matched to the perfect film's by the least movement, which also names any vacant site, and a distance from the defect is from the nearest of that site and its H. r²SCAN and LAK are meta-GGAs, and HSE06 is a screened hybrid. A quadrupole coupling, as NMR sees it, is C_Q = eQV_zz/h, where V_zz is the largest principal value in size of the electric field gradient at the nucleus, with the atoms at rest and no spin. η is that tensor's asymmetry, from 0 to 1, and near 1 the sign of C_Q means little. Q is 2.85783 for ²H, −25.58 for ¹⁷O, 772 for ¹¹⁵In, 107 for ⁷¹Ga and 122 for ⁶⁷Zn, in mb (Pyykkö, Mol. Phys. 116, 1328, 2018), the last good to 8%. The cores are frozen, so their polarisation is left out. The atoms described are any H, any hydroxyl's O, the nearest metal to any H on metal and, where electrons are trapped, the nearby metal or pair of metals whose spheres gain most s electrons in r²SCAN. Beside an H, those must also match the metals that hold the electrons in our DFT code. If that leaves no O or no metal, the most changed one is added, which is that within 4 Å whose 1s level the defect moves most, up or down. In, Ga and Zn count as bonded to O within 2.65, 2.35 and 2.5 Å, and to H within 2.45, 2.2 and 2.25, and H to O within 1.3.", "film's_making": "The film is modelled by 7 cubic, periodic and stoichiometric cells of 174 atoms, with no surface and no hydrogen of their own. A learned potential cooled each from a melt, at 10 K/ps from 1,900 to 700 K, at no pressure. 1 more of this film's cells was dropped for beginning to crystallise. r²SCAN relaxed the cells to zero pressure, though a cube keeps a shear stress of about 1 GPa, and aged them: it put a vacancy (neutral, and +2) or a proton at each O, or a hydride beside each metal atom, relaxed, undid that and relaxed again, and kept any form that was over 0.04 eV lower with no O–O or metal–metal bond. A wider search can still find lower ones. A sputtered or ALD film isn't made so, and its structure may differ.", "known_errors": "Against PySCF's r²SCAN with all electrons in 11 small molecules, the gradients at In, Ga and Zn were on average 10 to 12% too small with the usual potentials, and 2 to 4% with semicore ones, which free the next s and p shells. With either they were about 4% too small at O, and 3% too large at H. In four cells of amorphous InGaZnO₄, semicore potentials raised In's by 10%, Ga's by 9% and Zn's by 4%. No value here is corrected for that. In five defects' cells with the usual potentials, a cutoff of 600 eV or four k-points moved an element's in r²SCAN by under 1% on average. No larger cell was tried, and no second code has repeated a film.", "lab_check": "Against seven measured couplings of Zn, Ga and O in crystalline oxides and hydroxides, r²SCAN's median miss was 20%, which misses our bar of 15%, LAK's 20% and HSE06's 18%. r²SCAN's were 20 to 26% too small at three Ga, 43% at the one Zn, and up to 17% too large at three O. With semicore potentials, which we tried afterwards, its median miss was 18%. We found none at In or H, or in a film.", "series": "Quadrupole couplings: oxygen vacancies in amorphous In–Ga–Zn oxide (In:Ga:Zn = 4:1:1)", "cell": {"name": "cell 7, site 169", "atoms_with_no_defect": "In48 Ga12 Zn12 O102", "side_Å": 13.24, "film's_density_g/cm³": 6.37}, "charge": "0", "metals_about_the_vacant_site_in_the_perfect_film": "In4", "atoms_within_4_Å_of_the_defect_or_described_below,_by_their_numbers_in_this_cell,_xyz_in_Å": "the vacant site: 0.00 0.00 0.00; In 45: -0.73 -0.38 1.83; In 1: -1.76 0.99 -0.38; In 33: -0.13 -1.67 -1.81; In 20: 2.51 0.42 -0.74; O 167: -2.05 -0.86 -1.50; O 95: 2.44 0.37 1.33; O 151: 1.53 -0.58 -2.29; O 149: -1.12 1.94 -2.25; O 92: 0.59 -3.10 -0.40; O 154: -0.54 1.59 2.73; O 122: 0.68 -1.59 2.72; Ga 52: -0.24 2.98 1.55; O 94: 1.45 2.94 0.89; O 120: -2.06 -2.62 1.01; O 82: -1.75 3.03 0.43; O 87: 2.16 2.26 -1.79; O 132: -3.52 0.46 0.71; In 34: 2.73 -1.62 2.00; O 131: 3.34 -1.84 -0.05; In 24: 0.66 2.21 -3.26", "about_this_form": ["In r²SCAN this form's highest filled level lies 0.3 to 0.7 eV under the conduction edge. ", "The perfect film here is a lower form of the cell, to which the search for this defect led."], "nuclei": [{"nucleus": "¹⁷O of atom 151", "is": "the most changed O within 4 Å", "neighbours_(and_how_many_O_each_metal_has)": "In at 2.03 Å (4 O), Zn at 2.07 Å (5 O), In at 2.08 Å (5 O)", "from_the_defect_Å": 2.81, "in_the_perfect_film": "Zn at 1.98 Å (5 O), In at 2.06 Å (5 O), In at 2.11 Å (5 O)", "moved_from_there_Å": 0.09, "in_the_perfect_film_in_r²SCAN": {"C_Q_MHz": 5.35, "η": 0.43}, "C_Q_MHz": {"r²SCAN": 5.97, "LAK": 5.57, "HSE06": 6.22}, "η": {"r²SCAN": 0.49, "LAK": 0.5, "HSE06": 0.5}}, {"nucleus": "¹¹⁵In of atom 45", "is": "a metal with a share of the trapped electrons", "neighbours": "O at 2.06, 2.18 and 2.20 Å; nearest metal In at 2.79 Å", "from_the_defect_Å": 2.01, "in_the_perfect_film": "O at 2.07, 2.17, 2.18, 2.18, 2.25 and 2.44 Å; nearest metal In at 3.05 Å", "moved_from_there_Å": 0.26, "s_electrons_gained_in_r²SCAN": 0.17, "in_the_perfect_film_in_r²SCAN": {"C_Q_MHz": 185, "η": 0.55}, "C_Q_MHz": {"r²SCAN": -333, "LAK": -343, "HSE06": -355}, "η": {"r²SCAN": 0.43, "LAK": 0.44, "HSE06": 0.43}}, {"nucleus": "¹¹⁵In of atom 1", "is": "a metal with a share of the trapped electrons", "neighbours": "O at 2.14, 2.18, 2.19, 2.19 and 2.38 Å; nearest metal In at 2.79 Å", "from_the_defect_Å": 2.05, "in_the_perfect_film": "O at 2.11, 2.14, 2.15, 2.15, 2.18 and 2.23 Å; nearest metal In at 3.00 Å", "moved_from_there_Å": 0.21, "s_electrons_gained_in_r²SCAN": 0.07, "in_the_perfect_film_in_r²SCAN": {"C_Q_MHz": -83, "η": 0.82}, "C_Q_MHz": {"r²SCAN": -82, "LAK": -90, "HSE06": -89}, "η": {"r²SCAN": 0.74, "LAK": 0.55, "HSE06": 0.68}}], "other_atoms_within_4_Å": {"columns": "the atom (and its neighbours), its distance from the defect in Å, C_Q in MHz in the perfect film in r²SCAN, the same here in r²SCAN, LAK and HSE06, and η here in r²SCAN", "rows": ["In 33 (4 O, was 5 O) 2.47 -172 -262 -260 -277 0.61", "In 20 (5 O) 2.65 -270 -202 -200 -216 0.75", "O 167 (In4) 2.68 2.55 -3.19 -3.11 -3.35 0.54", "O 95 (In3) 2.80 5.77 5.19 4.81 5.49 0.23", "O 149 (In4) 3.17 2.63 2.87 2.66 3.07 0.77", "O 92 (In2Ga) 3.18 5.44 5.43 5.07 5.71 0.19", "O 154 (In2Ga) 3.21 5.87 5.22 4.73 5.51 0.14", "O 122 (In3) 3.22 5.65 5.51 4.98 5.83 0.45", "Ga 52 (4 O) 3.37 14.3 12.1 12.1 12.4 0.62", "O 94 (InGaZn) 3.40 4.79 5.25 4.92 5.44 0.70", "O 120 (In2Ga, was In3Ga) 3.48 2.92 3.48 3.30 3.69 0.95", "O 82 (In2Ga2, was InGa2) 3.52 4.83 4.46 4.11 4.68 0.48", "O 87 (In2Zn) 3.60 3.77 3.96 3.66 4.18 0.46", "O 132 (In4) 3.62 -2.38 2.28 2.14 2.42 0.81", "In 34 (5 O) 3.75 -201 -231 -228 -244 0.85", "O 131 (In4, was In3) 3.81 3.97 3.12 2.88 3.32 0.71", "In 24 (5 O) 3.99 325 312 309 327 0.24"]}, "run_times": ["r²SCAN ground state, with core levels and field gradients, in VASP, 2 runs (173 to 174 atoms): 835 to 874 s each on 16 vCPUs (AMD EPYC).", "LAK ground state, with core levels and field gradients, in VASP (173 atoms): 742 s on 16 vCPUs (Intel Xeon).", "HSE06 ground state, with core levels and field gradients, in VASP (173 atoms): 4,250 s on 16 vCPUs (AMD EPYC)."]}